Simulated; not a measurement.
{"material": "amorphous Zn₅₃In₄₇ oxide", "family": "amorphous oxide semiconductors", "design": {"base": "Zn", "second": "In", "second_percent": 47, "third": null, "third_percent": 0, "fourth": null, "fourth_percent": 0}, "nominal_atomic_percent": {"In": 21.03, "O": 55.26, "Zn": 23.71}, "method": "One cell of this glass, which learned potentials quenched from the melt and DFT then relaxed. One cell's values scatter about the glass's. Springs kept the hot anions from pairing. So fast a quench leaves more disorder than a real glass has, and the composition may really crystallise or unmix. VASP then calculated the cells in r²SCAN+rVV10 at one k-point, without spin. A cell counts as relaxed if no force is over 0.15 eV/Å. A learned potential proposes how the ions follow a strain or a field, and directions in which it slides are pinned. That can leave one cell's modulus a fifth too high. The moduli are Voigt's averages, an upper bound. Neighbours are counted within 1.32 times the cation's usual distance to its three nearest anions, and their means are over the cations. The mean bond length averages each kind of bond's median. The formation energy is from the elements' crystals and molecules, whose runs had their own cutoff and k-meshes, with no correction. The electrons' responses are plain r²SCAN's. ε∞ is from our DFT code, by perturbation theory on a 3×3×3 mesh, with the cells as VASP had relaxed them. The ions' part of κ is VASP's, with Born charges from a finite field at one k-point. The spectrum is VASP's, of independent electrons on a 3×3×3 mesh, with the empty bands raised by HSE06's shift. Tauc's line is fitted where α is 30,000 to 200,000 per cm, and no gap is given where it ends well below the cells' lowest transitions. The index is at 633 nm, from our DFT code's ε∞, with that spectrum's dispersion.", "check_against_measurements": {"summary": "Against measurements on dense films and bulk glasses of oxides and oxynitrides, this method's mean error, and its root-mean-square error in a change, were: density 1% low and 5% (45 cases); Young's modulus 18% low and 21% (29 cases); index 1% high and 3% (34 cases); dielectric constant κ 3% low and 37% (76 cases); Tauc gap 13% low and 23% (31 cases, and 1 with no value). Over amorphous materials of all sorts, they were 1% high and 2% for 50 bond lengths, and 1% high and 13% for 53 coordination numbers. No formation energy or thermal conductivity was compared. Those cases had ε∞ from VASP's finite field at one k-point, so the index and κ with our DFT code's ε∞ haven't been compared with measurements.", "properties": {"density": {"bar": "met", "least_change_taken_as_resolved": "12%"}, "Young's modulus": {"bar": "missed, with an error in a change of 21% (23% among films), against a bar of 11% and 64% for predicting no change", "least_change_taken_as_resolved": "26%"}, "refractive index": {"bar": "missed, with an error in a change of 4.1% among films, against a bar of 3.5% and 19% for predicting no change", "least_change_taken_as_resolved": "7%"}, "dielectric constant κ": {"bar": "missed, with an error in a change of 37% (45% among films), against a bar of 15% and 90% for predicting no change", "least_change_taken_as_resolved": "57%"}, "mean bond length": {"bar": "missed, with an error in a change of 2.7% among films, against a bar of 2% and 22% for predicting no change", "least_change_taken_as_resolved": "4%"}, "mean coordination number": {"bar": "missed, with an error in a change of 13% (15% among films), against a bar of 10% and 69% for predicting no change", "least_change_taken_as_resolved": "17%"}}}, "atoms_in_the_cell": {"In": 22, "O": 57, "Zn": 24}, "density_g_per_cm3": 6.408, "youngs_modulus_gpa": 107.247, "mean_coordination": 4.891, "mean_bond_length_angstrom": 2.086, "formation_energy_ev_per_atom": -1.678, "static_dielectric_constant": 14.897, "refractive_index": 2.223, "bulk_modulus_gpa": 122.863, "shear_modulus_gpa": 39.588, "electronic_dielectric_constant": 4.549, "hse06_gap_between_levels_at_gamma_ev": 2.196, "failures": [], "structure_from_the_learned_potential": {"cubic_cell_side_angstrom": 10.931, "positions_angstrom": {"In": [[9.612, 2.525, 10.505], [0.84, 10.082, 7.336], [0.732, 6.683, 5.046], [8.799, 4.644, 5.239], [6.473, 5.01, 10.617], [3.875, 4.297, 7.669], [8.268, 10.025, 1.818], [6.002, 7.302, 2.022], [7.278, 1.655, 4.477], [9.306, 7.626, 7.658], [1.768, 1.034, 0.844], [5.584, 9.622, 4.362], [9.093, 6.776, 2.511], [0.47, 8.176, 10.536], [5.711, 9.025, 9.384], [2.854, 0.895, 3.747], [9.622, 1.85, 7.252], [4.264, 0.846, 6.702], [6.072, 6.616, 7.342], [5.172, 10.547, 1.265], [0.788, 4.024, 2.514], [1.31, 2.949, 5.557]], "O": [[1.223, 4.743, 4.424], [4.61, 8.889, 2.553], [9.687, 6.611, 4.503], [6.364, 10.718, 8.408], [0.984, 10.323, 10.645], [0.568, 1.117, 6.516], [8.173, 3.841, 0.37], [3.347, 2.161, 5.341], [9.938, 9.615, 8.321], [8.664, 0.683, 5.839], [1.612, 8.556, 8.688], [8.995, 2.783, 3.642], [8.018, 6.167, 6.595], [4.877, 5.2, 6.075], [2.508, 2.203, 10.151], [6.83, 9.147, 0.441], [7.125, 3.36, 5.811], [0.038, 2.233, 1.222], [5.797, 1.235, 0.073], [9.776, 10.581, 3.22], [1.11, 2.108, 3.608], [10.222, 3.704, 6.458], [5.002, 6.473, 0.382], [3.766, 1.22, 1.894], [2.206, 7.497, 0.442], [6.631, 0.018, 2.926], [8.433, 8.914, 6.098], [10.857, 4.224, 9.747], [2.754, 5.509, 9.027], [4.912, 3.796, 0.33], [1.851, 10.431, 2.382], [9.8, 7.041, 9.8], [2.661, 7.248, 5.813], [7.576, 8.251, 3.107], [6.017, 0.305, 5.667], [4.837, 2.432, 8.053], [7.587, 5.355, 3.594], [5.764, 7.806, 5.388], [10.224, 5.232, 1.76], [0.448, 9.165, 5.537], [1.897, 3.547, 7.493], [4.783, 5.867, 3.162], [6.228, 2.982, 3.162], [10.705, 1.452, 9.059], [7.673, 6.418, 0.846], [8.11, 2.308, 8.707], [0.217, 6.532, 7.165], [1.459, 7.907, 3.346], [9.912, 8.497, 1.312], [3.6, 10.276, 4.992], [8.748, 0.464, 0.125], [4.477, 7.617, 8.403], [7.322, 7.786, 8.75], [4.146, 9.614, 10.644], [5.998, 4.858, 8.605], [2.724, 0.136, 7.965], [2.287, 4.362, 1.207]], "Zn": [[2.76, 8.512, 1.95], [4.455, 2.265, 10.005], [0.258, 9.312, 2.664], [3.932, 5.151, 1.545], [4.186, 6.619, 4.854], [2.274, 8.955, 4.825], [5.879, 4.491, 4.407], [2.307, 7.06, 7.714], [1.857, 4.184, 10.292], [8.15, 7.856, 10.54], [5.296, 2.456, 1.647], [7.446, 10.373, 6.895], [10.276, 1.5, 2.991], [7.985, 3.847, 2.331], [2.679, 9.952, 9.568], [1.619, 1.797, 8.418], [10.114, 10.68, 9.888], [7.231, 0.864, 9.779], [9.689, 10.061, 5.127], [3.578, 6.97, 10.106], [6.715, 3.242, 7.692], [0.243, 4.749, 7.895], [7.757, 7.449, 4.988], [9.732, 5.372, 10.848]]}}, "structure_relaxed_by_dft": {"cubic_cell_side_angstrom": 10.907, "positions_angstrom": {"In": [[9.586, 2.511, 10.476], [0.834, 10.063, 7.321], [0.734, 6.673, 5.044], [8.786, 4.631, 5.218], [6.447, 5.01, 10.587], [3.867, 4.281, 7.652], [8.255, 10.015, 1.804], [6.001, 7.261, 2.044], [7.27, 1.658, 4.46], [9.287, 7.605, 7.634], [1.756, 1.032, 0.86], [5.598, 9.597, 4.352], [9.088, 6.786, 2.502], [0.478, 8.151, 10.513], [5.693, 9.0, 9.369], [2.862, 0.889, 3.754], [9.608, 1.839, 7.228], [4.284, 0.823, 6.709], [6.058, 6.605, 7.309], [5.158, 10.522, 1.269], [0.764, 4.013, 2.516], [1.317, 2.942, 5.547]], "O": [[1.22, 4.734, 4.419], [4.617, 8.861, 2.555], [9.674, 6.587, 4.486], [6.303, 10.692, 8.362], [0.972, 10.293, 10.643], [0.567, 1.1, 6.471], [8.138, 3.83, 0.343], [3.356, 2.152, 5.35], [9.896, 9.596, 8.287], [8.649, 0.681, 5.818], [1.598, 8.546, 8.673], [8.996, 2.819, 3.647], [8.009, 6.133, 6.593], [4.857, 5.185, 6.054], [2.497, 2.194, 10.151], [6.818, 9.14, 0.428], [7.12, 3.351, 5.798], [0.023, 2.228, 1.222], [5.781, 1.227, 0.072], [9.752, 10.557, 3.209], [1.123, 2.102, 3.594], [10.208, 3.688, 6.436], [5.0, 6.478, 0.382], [3.768, 1.216, 1.897], [2.196, 7.462, 0.452], [6.627, 0.036, 2.914], [8.407, 8.882, 6.073], [10.815, 4.203, 9.726], [2.755, 5.492, 9.016], [4.896, 3.794, 0.327], [1.863, 10.403, 2.388], [9.783, 7.025, 9.77], [2.655, 7.231, 5.812], [7.562, 8.263, 3.097], [6.018, 0.312, 5.64], [4.829, 2.425, 8.044], [7.55, 5.382, 3.58], [5.748, 7.78, 5.374], [10.154, 5.189, 1.768], [0.45, 9.127, 5.525], [1.891, 3.539, 7.484], [4.755, 5.85, 3.148], [6.238, 2.99, 3.152], [10.688, 1.437, 9.032], [7.667, 6.407, 0.845], [8.097, 2.294, 8.684], [0.213, 6.52, 7.15], [1.463, 7.876, 3.343], [9.896, 8.482, 1.305], [3.616, 10.25, 4.995], [8.722, 0.464, 0.12], [4.455, 7.607, 8.368], [7.299, 7.772, 8.72], [4.13, 9.578, 10.633], [5.973, 4.857, 8.579], [2.716, 0.14, 7.949], [2.246, 4.383, 1.205]], "Zn": [[2.772, 8.478, 1.955], [4.439, 2.259, 9.988], [0.272, 9.294, 2.666], [3.903, 5.144, 1.532], [4.157, 6.603, 4.833], [2.287, 8.94, 4.818], [5.855, 4.481, 4.404], [2.323, 7.048, 7.714], [1.842, 4.175, 10.266], [8.14, 7.852, 10.51], [5.294, 2.458, 1.648], [7.43, 10.344, 6.872], [10.254, 1.497, 3.006], [7.991, 3.871, 2.308], [2.668, 9.948, 9.558], [1.624, 1.795, 8.408], [10.084, 10.642, 9.866], [7.198, 0.86, 9.738], [9.673, 10.036, 5.116], [3.572, 6.962, 10.087], [6.707, 3.241, 7.677], [0.233, 4.741, 7.881], [7.737, 7.407, 4.967], [9.68, 5.355, 10.818]]}}, "run_times": ["r²SCAN response to a field in our DFT code, 4 runs (96 to 103 atoms): 29 to 35 s each on one H100."]}